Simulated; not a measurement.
{"formula": "LaIrGa", "space_group": "P6_3/mmc", "property": "orbital make-up of the electronic states", "method": {"name": "r²SCAN, with Löwdin's projections of the states", "program": "our DFT code", "known_error": "In our tests on 61 crystals, our DFT code and VASP agreed within 0.05 eV on a centre and 1 point on a share nine times in ten, but another choice of orbitals often changes a share by 10 to 60% of itself, and typically moves a centre by 0.1 eV, or by 0.3 for an early metal's d and 0.7 for a metal's p."}, "notes": ["Our DFT code projects the states on free atoms' orbitals, made orthogonal by Löwdin's method, and our own script averages over energy, so counts and shares are approximate.", "A shell's centre is the mean energy of the middle 80% of its filled states, over all its element's atoms, and its marks are the means around their 10% and 90% points. Its count includes its share of the bonds, so a formally empty shell has one too.", "Energies are from the Fermi level, and states are counted down to −12 eV, or −17 for La 5d, Ga 4s and Ga 4p. A shell may have gaps between its marks, so its centre is a mean and needn't be a level. Weight in a distant band can pull a mark far out, and the centre too.", "Densities of states are of both spins, and are converged to about 5%, except beside narrow peaks and in dips. Those at the Fermi level are averaged over about 0.1 eV, so beside a steep edge they take in its tail.", "The rest of the states lies in shells that aren't named, such as most elements' outer s, or in no orbital, as between the atoms. Most metals' empty p shells aren't projected on, so their neighbours' counts and shares take in part of that weight.", "The d shell of La is wide enough to take in part of the neighbours' states, so its weight in the filled states and at the Fermi level can be too high.", "The f shell of La is empty in the free atom, so its count is mixed in from other states, and its weight in the filled states and at the Fermi level depends much on the projection.", "These states are calculated without spin–orbit coupling, which would split Ir 5d."], "caution": "The crystal's structure or ground state is in some doubt; see the notes after the results.", "values": {"filled_shells": {"La 5d": {"electrons_per_atom": 2.0, "centre_eV": -2.67, "lower_mark_eV": -6.4, "upper_mark_eV": -0.3}, "La 4f": {"electrons_per_atom": 0.2, "centre_eV": -1.88, "lower_mark_eV": -4.0, "upper_mark_eV": -0.3}, "Ir 5d": {"electrons_per_atom": 8.1, "centre_eV": -2.47, "lower_mark_eV": -3.8, "upper_mark_eV": -1.4}, "Ga 4s": {"electrons_per_atom": 1.2, "centre_eV": -6.78, "lower_mark_eV": -7.7, "upper_mark_eV": -2.4}, "Ga 4p": {"electrons_per_atom": 2.0, "centre_eV": -2.76, "lower_mark_eV": -4.8, "upper_mark_eV": -0.3}}, "states_at_the_fermi_level_per_eV_per_atom": 0.65, "mean_states_per_eV_per_atom_in_ranges_from_the_fermi_level": {"−1.5 to 0 eV": 0.55, "−0.3 to 0 eV": 0.67, "0 to 0.3 eV": 0.65, "0 to 1.5 eV": 0.82}, "shares_at_the_fermi_level_percent": {"La 5d": 34, "Ga 4p": 28, "Ir 5d": 23, "La 4f": 4, "Ga 4s": 3, "the rest": 8}, "states_at_the_fermi_level_per_eV_per_atom_of_its_element": {"La 5d": 0.67, "La 4f": 0.081, "Ir 5d": 0.44, "Ga 4s": 0.054, "Ga 4p": 0.54}}, "structure": {"cell": {"a": 4.338, "c": 8.228}, "sites": [["La", "2a", 0, 0, 0], ["Ir", "2c", "1/3", "2/3", 0.25], ["Ga", "2d", "1/3", "2/3", 0.75]], "relaxed_in": "r²SCAN", "starting_structure": "a calculated one from the Alexandria database"}, "ground_state": {"method": "r²SCAN", "program": "our DFT code", "energy_above_hull_meV_per_atom": 25, "magnetic_order": "none"}, "notes_on_the_results": {"notes": ["Within 1.5 eV of the Fermi level the density of states, per eV and atom and averaged over about 0.1 eV, is highest (1.08) at +0.70 eV. It stays above half of that from −0.47 to +1.48 eV. Within 1.5 eV of the Fermi level it is lowest (0.34) at −0.75 eV.", "The remaining notes are on the crystal's structure and ground state.", "The crystal lies 25 meV per atom above another structure of this formula, one built by analogy with a form of CeIrGa, in space group Pnma."]}, "run_times": {"this_property": ["Our DFT code, r²SCAN single point with density of states (6 atoms, 500 k-points, 2,592-point k-mesh for the density of states): 53 s on 4 vCPUs (Intel Xeon)."]}}